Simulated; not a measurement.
{"formula": "MgTaV2O6", "space_group": "P1", "property": "surface energy and band edges", "of": {"face": "(1 0 0)", "terminations": ["half a plane of Mg, with O at 0.52 Å beneath it as cut", "half a plane of Mg, with O at 0.44 Å beneath it as cut"]}, "method": {"name": "r²SCAN+U (U = 1 eV on V) on a slab", "program": "dft"}, "notes": ["The cut leaves half of one plane on each side, and a face that ends in a whole plane can have very different values.", "The cut breaks 11.9 Mg–O (1.99 to 2.28 Å) and 11.9 V–O (2.06 to 2.14 Å) bonds per nm², for the two new faces together.", "The slab's two sides differ, so its energy and stress are their means, and any pair of numbers is in the order of the terminations.", "In the slab's middle, the orbitals that have a U started from the crystal's own filling. Near its faces they went on from a thinner slab's, which had started from that too. The free atoms were slightly shaken. The outer ions' other fillings weren't searched, and one may lie lower.", "The slab is bare and stoichiometric. A learned potential (PET-OMat) chose its cut and starting positions, from which r²SCAN+U relaxed it, with its middle held.", "The values leave out spin–orbit coupling.", "The remaining notes are on the crystal's structure and ground state.", "In our tests on oxides, the gap in r²SCAN with a U missed measured ones by 0.5 eV on average, and was about as often too wide as too narrow.", "r²SCAN+U can choose the wrong magnetic order, or give one to a crystal that really has none.", "With a U, an order of the d orbitals can distort a crystal far more than it really does."], "caution": "Some of these results are doubtful; see the notes after them.", "structure": {"cell": {"a": 5.128, "b": 5.149, "c": 5.522, "alpha": 62.7, "beta": 89.69, "gamma": 60.25}, "sites": [["Mg", "1a", 0, 0, 0], ["Ta", "1a", 0.502, 0.9885, 0.5125], ["V", "1a", 0.2045, 0.5867, 0.6146], ["V", "1a", 0.7043, 0.5929, 0.1075], ["O", "1a", 0.121, 0.0919, 0.3179], ["O", "1a", 0.3077, 0.0791, 0.8108], ["O", "1a", 0.4287, 0.455, 0.3192], ["O", "1a", 0.6128, 0.4913, 0.8163], ["O", "1a", 0.7902, 0.785, 0.3194], ["O", "1a", 0.897, 0.7876, 0.8185]], "relaxed_in": "r²SCAN+U (U = 1 eV on V)", "starting_structure": "a calculated one from the Alexandria database", "slab": {"atoms": 120, "thickness_A": 25.6, "surface_cell": {"a": 5.52, "b": 9.19, "gamma": 85.0}}}, "values": {"mean_surface_energy_J_per_m2": null, "ionisation_energy_eV": null, "electron_affinity_eV": null}, "ground_state": {"method": "r²SCAN+U", "program": "dft", "energy_above_hull_meV_per_atom": 32, "magnetic_order": "antiferromagnetic"}, "notes_on_the_results": {"notes": ["Those differ slightly, which adds to the error of any difference between the runs, and can by itself fail a check.", "The slab, or the cell that it's set against, may not have kept the crystal's state of spins and orbitals, since the slab has under a quarter of that cell's gap. So its figures are unreliable, and none is given as a value.", "The remaining notes are on the crystal's structure and ground state.", "The crystal's relaxation began in space group R3 with 10 atoms in the primitive cell, and didn't keep that symmetry.", "Against the structure on which the magnetic orders were first compared, the lowest one's relaxation strains the crystal by up to 1.1%."], "on_the_method": {"known_error": "None applies, since it gives no value."}}, "run_times": {"this_property": ["The learned potential PET-OMat, first guess at the structure, which DFT may not use (20 atoms): 10 s on 4 vCPUs (Intel Xeon).", "The learned potential PET-OMat, screening and relaxations of candidate slabs, 4 runs: from 75 s (at most 96 atoms, 1 face) to 4.7 min (at most 96 atoms, 13 faces) on 16 vCPUs, summing to 12 min.", "r²SCAN+U single point, with its SCF unconverged, 2 runs (24 k-points, spin-polarised, cell with vacuum): 81 min (100 atoms) and 3.2 h (120 atoms) on 32 vCPUs (Intel Xeon).", "r²SCAN+U single point, with its SCF unconverged (60 atoms, 36 k-points, spin-polarised, cell with vacuum): 53 min on 16 vCPUs (AMD EPYC).", "r²SCAN+U single point, out of memory, 3 runs (spin-polarised, cell with vacuum): from 12 s (100 atoms, 24 k-points) to 21 s (120 atoms, 24 k-points) on 32 vCPUs (Intel Xeon), summing to 51 s.", "r²SCAN+U single point, 2 runs (24 k-points, spin-polarised, cell with vacuum): 39 min (100 atoms) and 2.2 h (120 atoms) on 32 vCPUs (Intel Xeon).", "r²SCAN+U single point, 11 runs (spin-polarised): from 22 s (20 atoms, 192 k-points) to 50 min (100 atoms, 60 k-points, cell with vacuum) on 16 vCPUs, summing to 99 min.", "r²SCAN+U single point, 2 runs (120 atoms, 60 k-points, spin-polarised, cell with vacuum): 7.4 to 60 min each on 32 vCPUs (AMD EPYC).", "r²SCAN+U single point, unfinished (60 atoms, 36 k-points, spin-polarised, cell with vacuum): 5.0 h on 32 vCPUs (Intel Xeon).", "r²SCAN+U relaxation in a fixed cell, 9 runs (spin-polarised): from 49 s (20 atoms, 162 k-points, 6 steps) to 30 min (100 atoms, 28 k-points, cell with vacuum, 17 steps) on 16 vCPUs, summing to 1.9 h.", "r²SCAN+U relaxation in a fixed cell (120 atoms, 28 k-points, spin-polarised, cell with vacuum, 13 steps): 52 min on 32 vCPUs (Intel Xeon).", "r²SCAN+U single point with band energies, 2 runs (spin-polarised): 19 s (20 atoms, 108 k-points, bands at 1 k-point) and 12 min (100 atoms, 60 k-points, bands at 22 k-points, cell with vacuum) on 16 vCPUs (AMD EPYC).", "r²SCAN+U single point with band energies (20 atoms, 32 k-points, bands at 1 k-point, spin-polarised): 24 s on 4 vCPUs (Intel Xeon).", "HSE06 single point with band energies (20 atoms, 32 k-points, bands at 2 k-points, spin-polarised): 60 s on 16 vCPUs (AMD EPYC).", "HSE06 single point, unfinished (60 atoms, 8 k-points, spin-polarised, cell with vacuum): 20 h on 16 vCPUs (AMD EPYC).", "Together these used 858 vCPU-hours.", "These runs were for 4 cuts of its faces together."]}}